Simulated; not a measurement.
{"material": "amorphous Ge₃₂Sb₃₂Se₃₆", "nominal_atomic_percent": {"Ge": 32.0, "Sb": 32.0, "Se": 36.0}, "how_its_cells_were_made": "A learned potential (a NEP) cooled 6 melts of about 100 atoms (starting temperature 1200 K) at 0.7 K/ps, under 0.3 GPa, and another, PET-MAD, annealed them. VASP, in r²SCAN+rVV10 without spin, then relaxed each glass's atoms and volume at 0 K. The melts were cooled under a load, which was chosen to bring six trial glasses near their measured densities. So fast a quench leaves more disorder than a real glass has, and the composition may really crystallise or unmix.", "cell": "Number 4 of 6. One cell's values scatter about the glass's.", "atoms_in_the_cell": {"Ge": 32, "Sb": 32, "Se": 36}, "structure": {"method": "A learned potential's quench, last relaxed in r²SCAN+rVV10 by our DFT code.", "cubic_cell_side_angstrom": 14.201, "positions_angstrom": {"Ge": [[2.07, 9.54, 14.16], [2.06, 9.41, 11.72], [10.32, 6.77, 1.89], [10.49, 13.27, 13.6], [12.42, 3.61, 12.12], [9.01, 8.64, 13.55], [0.83, 2.16, 4.1], [10.71, 5.88, 4.19], [0.87, 10.63, 3.26], [9.2, 13.26, 8.69], [7.43, 5.12, 0.07], [9.84, 9.85, 3.37], [6.2, 10.76, 8.08], [1.35, 3.09, 7.51], [4.53, 5.39, 7.85], [12.76, 13.29, 4.52], [9.36, 5.81, 7.9], [2.35, 5.17, 6.66], [5.31, 2.14, 0.44], [10.49, 10.4, 10.59], [9.04, 8.39, 7.41], [1.9, 7.35, 1.13], [4.77, 7.85, 13.22], [4.05, 12.93, 0.86], [0.99, 3.65, 9.82], [11.67, 1.86, 13.77], [13.83, 1.93, 6.22], [9.2, 11.86, 12.06], [8.27, 12.82, 1.67], [9.6, 1.5, 7.92], [2.84, 12.13, 9.27], [8.0, 4.44, 6.28]], "Sb": [[10.75, 5.75, 11.68], [5.11, 3.09, 9.06], [4.3, 7.92, 8.81], [3.52, 2.23, 4.49], [6.67, 13.23, 4.81], [6.2, 9.52, 10.47], [6.37, 5.34, 2.56], [2.94, 11.4, 4.83], [13.89, 0.4, 2.39], [11.89, 4.89, 7.9], [4.41, 9.23, 3.61], [0.44, 6.28, 9.78], [1.76, 8.07, 3.71], [4.06, 13.6, 3.45], [8.86, 0.55, 3.56], [1.18, 7.44, 7.3], [3.24, 3.47, 11.25], [4.5, 10.18, 0.81], [12.38, 8.39, 10.19], [12.79, 6.96, 6.1], [3.4, 1.49, 7.32], [8.45, 4.68, 10.23], [2.1, 0.22, 13.82], [12.14, 9.93, 14.15], [0.36, 11.39, 0.73], [14.17, 10.67, 10.61], [3.65, 0.55, 11.42], [2.95, 5.13, 4.1], [2.91, 6.9, 11.19], [11.28, 2.73, 6.1], [10.09, 4.78, 0.12], [13.78, 5.98, 0.67]], "Se": [[7.32, 11.16, 3.35], [9.44, 7.87, 4.91], [12.16, 2.26, 1.9], [1.17, 10.76, 8.31], [0.33, 4.25, 13.11], [13.41, 7.86, 12.98], [7.56, 2.11, 6.75], [2.95, 2.39, 0.76], [8.36, 8.23, 1.76], [13.26, 2.34, 10.29], [12.02, 8.5, 2.14], [13.02, 10.9, 4.49], [4.7, 12.67, 7.88], [7.71, 10.7, 13.49], [10.45, 13.42, 5.21], [8.23, 11.67, 7.16], [7.81, 13.21, 10.66], [10.8, 12.24, 1.53], [14.01, 13.78, 6.52], [11.71, 8.86, 7.57], [8.7, 4.41, 3.91], [6.38, 3.43, 12.93], [9.49, 2.32, 10.17], [1.58, 14.0, 9.99], [12.63, 14.02, 12.9], [3.96, 6.11, 0.61], [6.02, 9.06, 6.47], [5.97, 14.12, 14.12], [3.74, 11.19, 11.29], [5.9, 5.52, 5.86], [9.37, 1.17, 13.82], [8.76, 8.68, 10.12], [11.25, 12.15, 9.09], [0.45, 4.49, 3.49], [7.07, 6.99, 12.79], [6.35, 2.7, 2.49]]}}, "density": {"method": "The volume that VASP's r²SCAN+rVV10 gave after the learned potential's quench.", "known_error": "It was about 4% under the measured density in 32 chalcogenide glasses and films.", "g_per_cm3": 5.26}, "thermal_conductivity": {"method": "Calculated by the harmonic theory of Allen and Feldman, in r²SCAN+rVV10 without spin, by our plane-wave PAW DFT code. That relaxed the cell's atoms again at its volume, to 0.003 eV/Å, and found its force constants by perturbation theory, at 300 eV and Γ. They were interpolated to 4×4×4 wavevectors. The long-ranged forces of the Born charges are left out in this cell, where the filled and empty levels at that k-point, which may be a defect's, lie within 0.5 eV, and the levels there are smeared by 0.05 eV. A mode's diffusivity sums its couplings to the others by the heat flux, and we gave that sum's delta function a Gaussian's standard deviation of 0.39 meV, which is four spacings of the lower half of the modes. The modes have Bose–Einstein statistics, and the structure is frozen at every temperature. Anharmonicity, the long free paths of sound waves, any electrons' heat and a film's interfaces are left out.", "known_error": "It usually reads low, and it failed its check on changes. For about 35 chalcogenide glasses and films at room temperature, it gave a median of about 0.75 of the measured value, and 0.6 to 1.15 for eight in ten. Most bulk selenides read about 0.7, as did Ge₂Sb₂Te₅, the best-measured film, while one laboratory's films and two Te-rich glasses mostly read high. It followed the changes among bulk Ge–Ga–Se glasses, but among like tellurides it did worse than assuming none. Other temperatures are unchecked, and many such glasses soften or crystallise below 600 K.", "at_300_k_w_per_m_k": 0.162, "along_x_y_and_z_at_300_k_w_per_m_k": [0.156, 0.184, 0.147], "by_temperature_w_per_m_k": {"100 K": 0.15, "150 K": 0.157, "200 K": 0.16, "250 K": 0.162, "300 K": 0.162, "400 K": 0.163, "500 K": 0.164, "600 K": 0.164}}, "run_times": ["r²SCAN+rVV10 relaxation, perturbation theory and Allen–Feldman sums in our DFT code (100 atoms): 946 s on 16 vCPUs (AMD EPYC)."]}